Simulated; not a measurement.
{"formula": "Cs2KLuAs2", "space_group": "Ibam", "property": "refractive index and optical absorption", "method": {"name": "r²SCAN+rVV10 by independent particles, moved to HSE06's gap, without excitons, local fields, phonons or spin–orbit coupling", "program": "dft", "known_error": "In our tests on 54 crystals with direct gaps over 1.2 eV, it missed the refractive index measured below the gap by 3% on average, while Abbe numbers were about a quarter too high, and absorption near the edge was often only half the measured."}, "notes": ["The onsets share the error of HSE06's gap. In our tests on 150 semiconductors to which it gave 1 to 4 eV, HSE06 missed the measured gap by 0.3 eV on average, and was up to about 1 eV too narrow in ionic ones.", "The remaining notes are on the crystal's structure and ground state.", "The gap in r²SCAN+rVV10 is typically 20 to 30% too narrow, by our tests."], "caution": "Some of these results are doubtful; see the notes after them.", "values": {"refractive_index_at_long_wavelengths": 2.41, "electronic_permittivity": 5.8, "refractive_index_at_589_nm": 2.78, "refractive_index_at_589_nm_by_polarisation": {"along a": 2.65, "along b": 2.81, "along c": 2.89}, "birefringence_at_long_wavelengths": 0.135, "birefringence_at_589_nm": 0.24, "abbe_number": null, "onset_of_direct_absorption_at_1_per_μm_eV": 1.92, "onset_above_band_gap_eV": 0.12, "onset_of_direct_absorption_at_10_per_μm_eV": 2.71, "direct_absorption_at_589_nm_per_μm": 2.2, "efficiency_of_an_ideal_solar_cell_0.5_μm_thick_by_direct_absorption_percent": 21.9}, "structure": {"cell": {"a": 7.663, "b": 16.223, "c": 7.161}, "sites": [["Cs", "8j", 0.2271, 0.1834, 0], ["K", "4a", 0, 0, 0.25], ["Lu", "4b", 0.5, 0, 0.25], ["As", "8j", 0.1959, 0.4073, 0]], "relaxed_in": "r²SCAN+rVV10", "starting_structure": "a guess, made by putting other elements into another crystal's structure, and relaxing or resizing it with learned potentials"}, "ground_state": {"method": "r²SCAN+rVV10", "program": "dft", "energy_above_hull_meV_per_atom": 0, "magnetic_order": "none"}, "notes_on_the_results": {"notes": ["Every transition is moved up by 0.24 eV, which makes the least direct gap 1.80 eV, as in HSE06. That is also its band gap.", "The transition across r²SCAN+rVV10's least direct gap, at Γ, is forbidden or nearly so: its Kane energy 2|p|²/m is under 0.01 eV. The first transition at that point whose mean Kane energy is 1 eV or more lies 0.08 eV higher.", "Some polarisation reaches 1 per μm at 1.88 eV, and at 2.43 eV all of them do, a spread of 0.55 eV. By axis, it is first reached at 2.43 eV along a, 2.33 eV along b and 1.88 eV along c.", "Up to 9 eV, the mean ε₂, smoothed by 0.1 eV, has peaks of 7.8 at 3.2 eV and 9.2 at 4.5 eV.", "Light of 589 nm lies above the direct gap, so the index there is the real part of a complex one, which we haven't tested and which can change fast with the wavelength. The mean index rises by 0.3393 from 656 to 486 nm, for an Abbe number of 5.3, which doesn't count, since the crystal absorbs at or near those wavelengths.", "Sunlight (AM1.5G) offers 19.6 mA/cm² above the band gap of 1.80 eV, of which a film 500 nm thick on a mirror, with no reflection at its front, absorbs 15.9. With only the radiative loss of a perfect absorber with that gap, a film's efficiency would be 21.9%."]}, "run_times": {"this_property": ["HSE06 single point with band energies (12 atoms, 32 k-points, bands at 2 k-points): 22 s on 16 vCPUs (AMD EPYC).", "r²SCAN+rVV10 single point with independent-particle optics (12 atoms, 48 k-points, 168 bands, k·p interpolation between the k-points): 2.0 min on 4 vCPUs (Intel Xeon).", "r²SCAN+rVV10 single point with independent-particle optics (12 atoms, 48 k-points, 1 k-point for the optics, 36 empty bands): 76 s on 4 vCPUs (Intel Xeon).", "Together these used 19 vCPU-minutes."]}}